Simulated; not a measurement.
{"formula": "DyCuGe", "space_group": "P6_3mc", "property": "sound speeds, the Debye temperature, and rough estimates of the thermal conductivity", "method": {"name": "Christoffel's equation for sound, starting from the crystal as relaxed in r²SCAN+rVV10", "program": "dft", "run_in": "r²SCAN+rVV10", "by_quantity": ["Debye temperature, longitudinal speed of sound, transverse speed of sound: r²SCAN+rVV10, from the elastic constants"], "in_general": "The elastic constants, from strained cells in the ground state's own method, give the speeds and the Debye temperature. Cahill's model gives the conductivity of a glass, and Slack's formula a rough one for the crystal, with no scattering calculated and the anharmonicity guessed from Poisson's ratio. In our test on 51 measured crystals, with r²SCAN's elastic constants, Slack's was typically off by a factor of 2.6, either way. The ground state's own program gives the stresses. Our own scripts fit the elastic constants to them, and apply the published formulas.", "caveats": ["Our PAW files hold the 4f electrons of Dy in the core, as those of a trivalent ion, so its 4f moments and levels are left out unless a method treats that shell by name."]}, "values": {"longitudinal_sound_speed_of_a_polycrystal_in_km/s": 4.48, "shear_sound_speed_of_a_polycrystal_in_km/s": 2.61, "Debye_mean_of_the_sound_speeds_in_km/s": 2.86, "highest_sound_speed_in_any_direction_in_km/s": 4.89, "lowest_sound_speed_in_any_direction_in_km/s": 1.96, "acoustic_impedance_of_a_polycrystal_in_MRayl": 40.2, "Debye_temperature_from_the_elastic_constants_in_K": 322, "least_lattice_thermal_conductivity_at_300_K_by_Cahill's_model_in_W/(m_K)": 0.72, "lattice_thermal_conductivity_at_300_K_by_Slack's_formula_in_W/(m_K)": null}, "structure": {"cell": {"a": 4.207, "c": 7.211}, "sites": [["Dy", "2a", 0, 0, 0], ["Cu", "2b", "1/3", "2/3", 0.2188], ["Ge", "2b", "1/3", "2/3", 0.773]], "relaxed_in": "r²SCAN+rVV10", "starting_structure": "a calculated one from the Materials Project"}, "notes_on_the_results": {"notes": ["Sound, from the elastic constants by the DFT code's r²SCAN+rVV10: in a polycrystal 4.48 km/s lengthwise and 2.61 in shear, from a bulk modulus of 98.3 GPa, a shear modulus of 61.2 GPa and a density of 8.97 g/cm³. Its acoustic impedance is 40.2 MRayl.", "The three waves' speeds in km/s are 4.87, 2.97 and 2.83 along a; 3.31, 2.97 and 2.97 along c. Over all directions they range from 1.96 to 4.89.", "Debye temperature: 322 K, from a mean speed of 2.86 km/s, which is over the single crystal's directions and weights the slowest waves most.", "Cahill's model gives 0.72 W/(m K) at 300 K for the conductivity that its lattice would have as a glass, which is roughly the least that it could have.", "In r²SCAN+rVV10 it is a metal, whose electrons carry and scatter heat, so Slack's estimate is left out."]}, "run_times": {"this_calculation": ["r²SCAN+rVV10 relaxation in a fixed cell for the elastic constants, 4 runs (6 atoms, 2,560 k-points): from 90 s (5 steps) to 10 min (6 steps) on 16 vCPUs (Intel Xeon), summing to 18 min."]}}